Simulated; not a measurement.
{"formula": "Ni4Al", "space_group": "Imma", "property": "electric field gradients and quadrupole couplings", "method": {"name": "r²SCAN", "program": "our DFT code", "known_error": "In our tests on 74 crystals, none a known magnet or with a U, 83 quadrupole couplings lay typically 10% from the measured ones, but small ones can be far off, and in four salts with nearly degenerate d orbitals Fe's Mössbauer splittings were mostly 1.6 to 3 times too large."}, "notes": ["The gradients are for atoms at rest. Vzz is the tensor's principal value of largest size. A coupling is the size of eQVzz/h, for the isotope's tabulated quadrupole moment Q (Stone, IAEA, INDC(NDS)-0833, 2021). A site's number counts its element's sites in the structure's order.", "The gradients are those of the magnetic state, whose order, uneven filling of the orbitals or slight distortion can give a site a gradient or an asymmetry that the structure's symmetry forbids. Where it makes a site's atoms differ, the largest is given. An NQR line leaves out the hyperfine field of that order, which would split it.", "The remaining notes are on the crystal's structure and ground state.", "Another structure of this formula, one from Alexandria in space group I4/m, lies 34 meV per atom below the crystal."], "caution": "Some of these results are doubtful; see the notes after them.", "structure": {"cell": {"a": 3.79, "b": 4.883, "c": 11.9}, "sites": [["Ni", "4a", 0, 0, 0], ["Ni", "4e", 0, 0.25, 0.3948], ["Ni", "8h", 0, 0.0056, 0.1972], ["Al", "4e", 0, 0.25, 0.605]], "relaxed_in": "r²SCAN", "starting_structure": "a calculated one from the Alexandria database"}, "values": {"sites": {"Ni1": {"Vzz_1e21_V_per_m2": -1.58, "asymmetry": 0.61, "isotope": "61Ni", "quadrupole_coupling_size_MHz": 6.18, "highest_NQR_line_MHz": 3.28}, "Ni2": {"Vzz_1e21_V_per_m2": 0.12, "asymmetry": 0.25, "isotope": "61Ni", "quadrupole_coupling_size_MHz": 0.453, "highest_NQR_line_MHz": 0.229}, "Ni3": {"Vzz_1e21_V_per_m2": -2.13, "asymmetry": 0.14, "isotope": "61Ni", "quadrupole_coupling_size_MHz": 8.34, "highest_NQR_line_MHz": 4.18}, "Al": {"Vzz_1e21_V_per_m2": 0.71, "asymmetry": 0.91, "Vzz_axis": "along c (towards a neighbouring Ni)", "isotope": "27Al", "quadrupole_coupling_size_MHz": 2.52, "highest_NQR_line_MHz": 0.676}}}, "ground_state": {"method": "r²SCAN", "program": "our DFT code", "energy_above_hull_meV_per_atom": 83, "magnetic_order": "ferromagnetic"}, "notes_on_the_results": {"notes": ["By Löwdin's projections, Al's p orbital along the axis of Vzz holds 0.87 electrons, and the two across it 0.88 each on average. These counts move charge from anions to cations, so they compare only between sites with like neighbours, and to about 0.03 electron. In our tests an imbalance of under 0.2 electron followed the gradient poorly.", "The gradient at Ni1, Ni2 and Ni3 is less sure than the known error says. In our repeats of gradients over 0.3 × 10²¹ V/m² that passed our other checks, our DFT code's and VASP's sizes differed by over a quarter at 17 of 48 sites of Ni and 12 of 44 of Ir, against 4% of all others.", "At Ni1, Ni2 and Ni3, a coarser mesh of k-points may change the gradient by up to a quarter, or by 0.04 × 10²¹ V/m² where it is small.", "Where the asymmetry is near 1, Vzz's sign and axis say little.", "The remaining notes are on the crystal's structure and ground state.", "DFT often gives a metal weak moments that the real one lacks, so this one's may not be real."]}, "run_times": {"this_property": ["Our DFT code, r²SCAN single point with electric field gradients, 2 runs (10 atoms, spin-polarised): 98 s (1,920 k-points) and 3.5 min (3,888 k-points) on 16 vCPUs (Intel Xeon).", "Our DFT code, r²SCAN single point (10 atoms, 960 k-points, spin-polarised): 72 s on 16 vCPUs (Intel Xeon).", "Together these used 1.7 vCPU-hours."]}}